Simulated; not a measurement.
{"formula": "SrAuZnSn2", "space_group": "I-4m2", "property": "optical response and colour of a metal", "method": {"name": "r²SCAN", "program": "dft", "known_error": "In our tests on 21 metals, its reflectance near 633 nm missed the measured one by 4 percentage points in the median, but by 19 to 28 in copper, TiN and AuAl₂, and in an earlier test by 38 in VN."}, "notes": ["The spectrum is that of independent particles, without local fields or spin–orbit coupling. The free electrons' damping isn't calculated, but taken as 0.1 eV. The transitions between bands are smeared by 0.1 eV, and their lifetimes, which would smooth peaks and dips, are left out.", "A reflectance is a flat surface's at normal incidence, and the colour is that of its mirror reflection in daylight. They and ε are means over polarisations. The film is free-standing and has that mean ε, and the sunlight is AM1.5G. The sphere is far smaller than the wavelength, and a value for a range is a mean over photon energy. The dip is the lowest clear local minimum from 390 to 750 nm, and its place is only rough.", "r²SCAN puts the filled d bands of Au too high, so any transitions from them begin too low, in a true metal by some tenths of an eV.", "The lowest plasmon is taken as the first energy at which ε₁ rises through zero with an ε₂ under 2, or under 5 if that zero is sharp. The strongest peak of energy loss can lie far higher. Over 8 eV ε₁ often grazes zero, so the plasmon can be many eV wide, and another zero could have counted. Its energy hasn't been tested against measurement.", "The remaining notes are on the crystal's structure and ground state.", "r²SCAN puts grey tin, the reference for Sn, about 0.1 eV per atom too far below white tin, the metal (against the real difference in Mehl et al., arXiv:2010.07168). So a metal's formation energy can be about 0.1 eV too high for each Sn atom, as our fit to measured intermetallics also finds, with a wide scatter. That changes its energy above the hull only where elemental Sn is a competing phase."], "values": {"unscreened_plasma_energy_of_free_electrons_eV": 4.83, "least_unscreened_plasma_energy_over_polarisations_eV": 4.02, "polarisation_of_plasmon_and_onset": "across c", "lowest_plasmon_eV": 12.09, "interband_onset_eV": null, "reflectance_percent": {"450 nm": 59, "550 nm": 58, "633 nm": 51, "650 nm": 50}, "permittivity_at_633_nm": {"ε1": 7.3, "ε2": 19}, "dip_in_reflectance": {"wavelength_nm": 390, "reflectance_percent": 55}, "interband_ε2": {"0.5 eV": 24, "0.75 eV": 19, "1 eV": 17, "1.25 eV": 19, "1.5 eV": 19, "2 eV": 20, "3 eV": 14, "5 eV": 4.8}, "colour_CIELAB": {"L*": 80, "a*": -4, "b*": -1, "C*": 5}, "sunlight_absorbed_by_an_opaque_piece_percent": 43, "daylight_through_a_10_nm_film_percent": 18, "width_of_hyperbolic_range_eV": 0.0, "absorption_of_a_small_sphere_in_water_um2_per_um3": {"400 to 700 nm": 13, "700 to 1350 nm": 7.5}, "mean_interband_ε2_from_800_to_2500_nm": 19}, "structure": {"cell": {"a": 4.637, "c": 11.598}, "sites": [["Sr", "2a", 0, 0, 0], ["Au", "2c", 0, 0.5, 0.25], ["Zn", "2d", 0, 0.5, 0.75], ["Sn", "4e", 0, 0, 0.3771]], "relaxed_in": "r²SCAN", "starting_structure": "a calculated one from the Alexandria database"}, "ground_state": {"method": "r²SCAN", "program": "dft", "energy_above_hull_meV_per_atom": 42, "magnetic_order": "none"}, "notes_on_the_results": {"notes": ["The free electrons' plasma energy is 4.83 eV (5.2 across c and 4.0 along c). The plasmon is given for light polarised across c, where the crystal conducts best. That polarisation's ε₁ first rises through zero at 1.35 eV, but with an ε₂ of 12 that is too damped to count as a plasmon. The lowest zero that is sharp, or has little loss, is the plasmon at 12.09 eV.", "Up to 8 eV, the mean ε₂ of the transitions between bands has a local peak of 27 at 2.2 eV. For light polarised across c, the ε₂ of the transitions between bands is already over 1 at 0.3 eV, the lowest energy that is looked at, so no onset is given. A clear window, in which it stays under 1 just above the plasmon, is looked for only where the plasmon lies under 5 eV.", "At 633 nm, by axis, ε is 14 + 16i across c and −5.4 + 26i along c. Depending on the polarisation, it reflects 45% across c and 62% along c, a contrast of 17 points.", "Between 0.5 and 5 eV, a small sphere of it in water absorbs with its most prominent peak at 1.44 eV, where its cross-section for each volume is 9.0 μm² per μm³ and ε is 1.6 + 11i for the polarisation that absorbs most. By 5 eV that cross-section has risen further, to 112. The sphere's plasmon needs ε₁ near −3.5 and a small ε₂.", "From 1.55 eV to 2.34 eV, ε₁ is negative for one polarisation and positive for another, and that is the widest of several such stretches. But to count as hyperbolic it has to be larger in size than ε₂ in both, and no such range is 0.05 eV wide. Within that stretch it comes nearest at 2.23 eV, where ε is 8.4 + 30i across c and −5.9 + 21i along c."]}, "run_times": {"this_property": ["r²SCAN single point with independent-particle optics (5 atoms, 512 k-points, 76 bands, k·p interpolation between the k-points): 52 s on 4 vCPUs (AMD EPYC)."]}}